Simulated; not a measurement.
{"formula": "Fr2Cu2HfSe4", "space_group": "C222", "property": "band gap", "method": {"name": "HSE06, without phonons or spin–orbit coupling, but for the values that name the coupling", "program": "dft", "known_error": "In our tests on nine compounds of Cu with an early transition metal, HSE06 was usually too wide, by 0.3 eV on average, and in two such oxides of Ag it was within 0.25."}, "notes": ["The change that spin–orbit coupling makes to the gap is from HSE06 made self-consistent with it.", "Coordinates of k are in the reciprocal axes of the conventional cell.", "The remaining notes are on the crystal's structure and ground state.", "Nearly all the compounds of Fr from which the hull is built are copies of like elements' compounds, so a missing competing phase is likelier than usual."], "structure": {"cell": {"a": 5.932, "b": 14.67, "c": 5.935}, "sites": [["Fr", "4k", 0.25, 0.25, 0.2579], ["Cu", "2a", 0, 0, 0], ["Cu", "2c", 0.5, 0, 0.5], ["Hf", "2b", 0, 0.5, 0], ["Se", "8l", 0.2511, 0.4071, 0.7499]], "relaxed_in": "r²SCAN+rVV10", "starting_structure": "a guess, made by putting other elements into another crystal's structure, with its cell estimated from like compounds, by learned potentials and a fit to DFT's volumes"}, "values": {"band_gap_eV": 2.73, "gap_type": "indirect", "valence_top_at": "zone-boundary point k = (0, 0, 0.5)", "conduction_bottom_at": "zone-boundary point k = (0, 1, 0)", "least_direct_gap_eV": 3.03, "least_direct_gap_at": "zone-boundary point k = (0, 1, 0)", "band_gap_with_spin_orbit_eV": 2.73, "least_direct_gap_with_spin_orbit_eV": 3.02}, "ground_state": {"method": "r²SCAN+rVV10", "program": "dft", "energy_above_hull_meV_per_atom": 3, "band_gap_eV": 2.04, "band_gap_with_spin_orbit_eV": 2.02, "magnetic_order": "none"}, "run_times": {"this_property": ["HSE06 single point with band energies (9 atoms, 36 k-points, bands at 5 k-points): 39 s on 32 vCPUs (Intel Xeon).", "HSE06 single point with band energies (9 atoms, 3×3×3 k-mesh, bands at 3 k-points): 26 s on 16 vCPUs (Intel Xeon).", "HSE06+SOC single point with band energies (9 atoms, 3×3×3 k-mesh, bands at 3 k-points): 10 min on 32 vCPUs (Intel Xeon).", "Together these used 5.8 vCPU-hours."]}}